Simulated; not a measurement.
{"step": "Ru(cymene)(chd)* → Ru(chd)* + cymene*", "covered_by": "O*, 10 in the cell, or 5.9 a nm²", "abbreviations": {"cymene": "p-cymene, C10H14", "chd": "1,3-cyclohexadiene, C6H8"}, "face": "Ru(10-15)", "about": "Part of a network of reactions for the thermal atomic layer deposition of Ru on itself. The slab was cut from the crystal at rev-vdW-DF2's lattice (a = 2.711, c = 4.276 Å), and is 7.2 Å thick, with its lowest 50% of atoms held. It has narrow (0001) terraces, between steps of both close-packed sorts. In rev-vdW-DF2's tests of this slab with Cl, CO and an adatom, a finer k-mesh than the energies' moved an energy of adsorption by up to 0.01 eV (0.6%), a wider cell (where the site was the same) by 0.01 eV (0.6%), and more held layers by 0.13 eV (7.0%), where the percentages are of those energies' mean size.", "method": "Plane-wave PAW DFT in our DFT code. rev-vdW-DF2 made the structures and vibrations, from starts that learned potentials proposed, and r²SCAN+rVV10, optB88-vdW and RPBE are single points on those structures. optB88-vdW is close kin to rev-vdW-DF2, so their agreement shows little. RPBE has no dispersion, so it binds large fragments too weakly, to the slab and to each other. A star marks what is adsorbed. Energies are electronic, with no zero-point energy unless they say so. PET-MAD ran with D3 dispersion. The slab is Ru100, with its lowest 50 atoms held, in a cell of 1.69 nm² by 25 Å, with a dipole correction. Its k-mesh is 2×2 shifted for structures and 2×2 shifted for energies, which are extrapolated from a Gaussian smearing of 0.2 eV. Each energy had a search for lower electronic states. rev-vdW-DF2's also tested for a magnet, and the other methods have spin only where it found one. In a bond or a structure the slab's atoms are marked (s) and the layer's (l), and z is from the slab's highest atom under the layer alone. Atoms count as bonded within 1.22 times the sum of their covalent radii plus 0.1 Å, and hollows of different stacking aren't told apart. Wavenumbers are with the slab held still, so by the reduced mass the stretch of a bond to one of its atoms is too low, by up to about half where that atom is much the lighter. The layer is held still too, so the stretch of a heavy atom's bond to one of its light atoms can be several times too low. The layer's copies are spectators, and whatever the equation names is added to them. Every structure has that same count, which stay whole on the slab but are arranged anew, and its energy is taken against the layer alone, as its own search arranged it, which needn't be the lowest way. What is added can squeeze the spectators into the rest of a small cell, which can cost more than on a wide face at this coverage. Only a metal atom that is added, bare or in a complex, may bond to spectators, and not if one of its ligands is their like. Any other bond to one counts as another species, and so as another step. Whether such a layer would form, or last at a process's temperature, isn't tested here. Each reactant and product is at its lowest found, in a cell of its own with the whole layer. But Ru(cymene)(chd)* was sought by landing the free molecule, so a lower form may lie behind a barrier. A path may pass through such a form, and the values still count from the given one.", "the_layer_alone_in_rev-vdW-DF2": {"copies_by_their_bonds": {"O to 3 Ru": 8, "O to 2 Ru": 2}}, "search": "The learned potential PET-MAD began 32 scans, tried tops in 64 further arrangements of the spectators, and refined the lowest. A further search put DFT's top on the clean face among the spectators. Another search began from a low pose of Ru(cymene)(chd)* that DFT had relaxed. DFT tried only the lowest few paths, and a lower one may exist. Moves between sites, of the spectators too, are taken to be faster than the step.", "known_errors": ["Against 15 barriers of small molecules on Ru, Rh, Ir and NiAl, derived from measurements (three are those of functionals that match molecular beams, one of them RPBE), the mean absolute error was 0.41 eV (46% of the mean size) in rev-vdW-DF2, 0.50 (55%) in r²SCAN+rVV10, 0.35 (39%) in optB88-vdW and 0.16 (18%) in RPBE. On average rev-vdW-DF2 put the 7 from the gas 0.56 eV (77%) too low, the 5 splittings on the surface 0.29 eV (31%) too low and the 3 recombinations 0.28 eV (22%) too high. In rev-vdW-DF2, 29 differences between them of over 0.2 eV (0.87 on average) were 58% off, and 86% had the right sign. So rev-vdW-DF2 missed our pass mark (0.2 eV and 25%, with differences under 50% off and 85% right in sign). RPBE met it. Trends between faces are barely tested. No measured case had a halogen, a precursor or a large ligand, or was on Mo or a silicide.", "In all 26 whole reactions that were checked against tabulated enthalpies (of metal halides, carbonyls and RuO₄), all four methods put the way from the gaseous precursor to the film too far uphill, by a mean 1.6 to 1.9 eV a molecule (47% to 57% of the mean size). Their spread doesn't show this error, and how it's shared among the steps is unknown.", "That check is of clean faces. Among spectators only two values were checked, water's binding among O on Ru and CO's barrier to burning among O on Rh (with 0.44 of a layer, against the measured 0.5), and the mean absolute error was 0.18 eV (20% of the mean size) in rev-vdW-DF2, 0.33 (37%) in r²SCAN+rVV10, 0.18 (21%) in optB88-vdW and 0.27 (30%) in RPBE. These are too few for a pass.", "A lower arrangement may exist. A fragment that is no step's reactant has seldom had such a start.", "Of 161 random states and tops on covered faces, a search twice as long from another seed found one lower by over 0.1 eV for 29 (18%), by 1.12 eV at most, and only a higher one for 25. It found one for 1 of the 2 that had none.", "In 14 random cases with no spin in the narrower cells, VASP's r²SCAN+rVV10 gave the saddles' heights over their two ends within 0.008 eV of this program's on average (1.0% of their mean size), and 0.04 eV at worst."], "outcome": "The top is a saddle that was converged on DFT's forces, with a negative curvature along its mode. DFT relaxations from its two sides gave the structures before and after it. Those could stop at 0.05 eV/Å, so either may be a shelf and no true minimum. The Ru–C distance is already 2.65 Å in the minimum before this saddle, which is past what counts as a bond. DFT also followed that first stretch, and its top lies 0.45 eV lower in rev-vdW-DF2.", "top_above_the_reactants_eV": {"covered": {"r²SCAN+rVV10": 0.65, "optB88-vdW": 0.49, "RPBE": 0.43}, "clean": {"r²SCAN+rVV10": 0.67, "optB88-vdW": 0.67, "RPBE": 0.78}}, "top_above_the_free_molecule_eV": {"covered": {"r²SCAN+rVV10": -3.1, "optB88-vdW": -2.73, "RPBE": 1.27, "signs": "differ, but only by RPBE's"}, "clean": {"rev-vdW-DF2": -5.01, "r²SCAN+rVV10": -5.73, "optB88-vdW": -4.84, "RPBE": -1.27}}, "rise_of_the_top_from_the_clean_face_eV": {"optB88-vdW": 2.1, "RPBE": 2.54, "signs": "agree"}, "entrance": "PET-MAD pressed the molecule through the layer onto the slab and lifted it off in several ways, and DFT relaxed only the highest point of the lowest one or two, with the height of its centre held and springs that keep its bonds from stretching far, which can raise it. A point whose layer then moved by over 0.8 Å is passed over, so the easiest way in may be lower. It lay 3.0 Å from the slab, and at -0.90 eV against the free molecule in rev-vdW-DF2. So no clear barrier over the gas was seen, but the potential may hide one further in.", "rates": {"about": "By transition-state theory, at kT/h over the highest in free energy of the top and the two sides, with no tunnelling, diffusion or count of equivalent paths. Where two fragments meet, a constant is per site, and is to be multiplied by both coverages. The adsorbate's atoms vibrate harmonically on a rigid slab, with imaginary modes and those under 50 cm⁻¹ raised to that, which understates the entropy of what is loosely bound. They leave out the layer's own vibrations and the entropy of its arrangements. The products apart have no energy here, so no rise to them is counted.", "°C": [200, 300, 400], "forward": {"rev-vdW-DF2_zero_point_change_to_the_top_eV": 0.01, "rev-vdW-DF2_prefactor_over_the_top_at_300_°C_per_s": "5.0e+12", "log10_rate_constant_per_s": {"rev-vdW-DF2": [6.4, 7.5, 8.3], "r²SCAN+rVV10": [5.6, 6.9, 7.7], "optB88-vdW": [7.4, 8.3, 9.0], "RPBE": [8.0, 8.9, 9.5], "range": [2.4, 2.0, 1.8], "range_without_RPBE": [1.8, 1.4, 1.3]}}, "from_the_gas": {"about": "Of an ideal gas that is trapped at every collision, and then either leaves or takes this step, on 15 sites a nm². It assumes a free way to where the path begins, which may be a ready hole in the layer, so the real chance may be orders of magnitude lower.", "collisions_per_site_and_s_at_10_Pa": [4500.0, 4100.0, 3800.0], "log10_chance_per_collision_if_the_way_in_is_free": {"rev-vdW-DF2": [0.0, 0.0, 0.0], "r²SCAN+rVV10": [0.0, 0.0, 0.0], "optB88-vdW": [0.0, 0.0, 0.0], "RPBE": [-20.8, -18.5, -16.8], "range": [20.8, 18.5, 16.8], "range_without_RPBE": [0.0, 0.0, 0.0]}}}, "in_rev-vdW-DF2": {"apart": {"Ru(cymene)(chd)*": "Ru to 5 Ru; C to 1 Ru (×8); C to 2 Ru"}, "along_the_path": {"before": {"eV_against_the_top_on_the_structures_mesh": -0.47, "parting_Ru1–C22_Å": 2.65, "bonded": "Ru to 5 Ru; C to 1 Ru (×8); C to 2 Ru"}, "top": {"eV_against_the_top_on_the_structures_mesh": 0.0, "parting_Ru1–C22_Å": 3.07, "bonded": "Ru to 5 Ru; C to 1 Ru (×8); Ru to a spectator's O"}, "after": {"eV_against_the_top_on_the_structures_mesh": -0.16, "parting_Ru1–C22_Å": 3.43, "bonded": "Ru to 4 Ru; C to 1 Ru (×8); Ru to a spectator's O"}}, "at_the_top": {"bonds_to_the_slab_Å": {"Ru1–Ru(s)": [2.42, 2.58, 2.61, 2.9, 3.03], "C6–Ru(s)": [2.32], "C7–Ru(s)": [2.22], "C9–Ru(s)": [2.48], "C11–Ru(s)": [2.25], "C22–Ru(s)": [2.25], "C24–Ru(s)": [2.26], "C28–Ru(s)": [2.33], "C30–Ru(s)": [2.17]}, "own_bonds_Å": {"C2–C6": 1.51, "C6–C7": 1.46, "C7–C9": 1.43, "C9–C11": 1.46, "C11–C12": 1.52, "C12–C14": 1.53, "C12–C18": 1.54, "C11–C22": 1.43, "C6–C24": 1.42, "C22–C24": 1.45, "Ru1–C26": 2.31, "C26–C28": 1.48, "C28–C30": 1.43, "C30–C32": 1.51, "C32–C35": 1.53, "Ru1–C38": 2.09, "C26–C38": 1.44, "C35–C38": 1.51}, "bader_charge_e": 0.05, "bader_charges_e": {"Ru1": 0.36, "C2": 0.03, "C6": -0.07, "C7": -0.12, "C9": -0.14, "C11": -0.09, "C12": 0.07, "C14": 0.01, "C18": 0.02, "C22": -0.12, "C24": -0.1, "C26": -0.14, "C28": -0.16, "C30": -0.1, "C32": 0.05, "C35": 0.05, "C38": -0.12}, "work_function_eV": {"the_layer_alone": 5.87, "with_it": 4.43}, "wavenumbers_cm-1": "46i 43 90 97 100 103 119 133 135 153 176 182 196 202 221 238 243 250 259 275 289 320 325 352 353 373 389 427 446 492 507 524 534 557 571 639 679 682 754 770 800 814 820 831 845 851 872 877 882 898 907 926 935 946 981 984 998 1016 1022 1046 1046 1080 1103 1106 1109 1120 1146 1153 1165 1193 1240 1251 1280 1290 1300 1311 1322 1323 1340 1346 1358 1364 1365 1374 1378 1393 1394 1422 1423 1428 1432 1442 1445 1450 1462 2670 2751 2879 2919 2927 2930 2949 2958 2960 2967 2990 2997 3000 3002 3009 3009 3026 3033 3043 3050 3055 3062", "to_the_nearest_spectators_Å": ["Ru1–O(l) 2.28", "H8–O(l) 2.14", "H29–O(l) 2.19", "H13–O(l) 2.19"], "structure_Å": "Ru1 0.00 0.00 0.57; C2 4.67 0.54 2.42; H3 5.63 0.52 1.89; H4 4.32 -0.50 2.56; H5 4.86 0.96 3.43; C6 3.64 1.40 1.74; C7 4.08 2.71 1.24; H8 5.14 2.93 1.34; C9 3.16 3.80 1.24; H10 3.60 4.81 1.25; C11 1.80 3.67 1.75; C12 1.23 4.84 2.54; H13 1.48 5.77 2.00; C14 -0.28 4.77 2.73; H15 -0.67 5.73 3.09; H16 -0.57 3.99 3.46; H17 -0.84 4.52 1.80; C18 1.95 4.89 3.90; H19 1.59 5.75 4.48; H20 1.76 3.98 4.48; H21 3.04 5.00 3.77; C22 1.34 2.35 2.03; H23 0.41 2.24 2.59; C24 2.27 1.24 2.06; H25 2.00 0.36 2.65; C26 -1.87 -0.35 1.88; H27 -2.09 0.68 2.19; C28 -3.08 -1.19 1.76; H29 -4.00 -0.64 2.01; C30 -3.06 -2.56 2.16; H31 -4.01 -2.96 2.54; C32 -1.83 -3.13 2.83; H33 -1.96 -2.95 3.92; H34 -1.77 -4.22 2.70; C35 -0.54 -2.47 2.36; H36 0.32 -2.78 2.97; H37 -0.30 -2.87 1.34; C38 -0.64 -0.96 2.32; H39 -0.08 -0.43 3.10; Ru(s) -0.87 1.72 -1.60; Ru(s) 0.39 -0.68 -1.72; Ru(s) -2.15 -0.47 -0.76; Ru(s) 0.99 2.77 -0.15; Ru(s) 2.48 0.52 -0.07; Ru(s) 3.62 2.71 -0.93; Ru(s) -3.42 -2.71 0.02; O(l) 1.92 -1.19 0.89; O(l) 7.27 3.13 1.36; O(l) -5.52 0.72 1.21; O(l) 0.15 6.96 0.73"}}, "notes": ["In RPBE the reactant lies above the free molecule at this structure, so barriers and rates from that state mean little there."], "doubts": ["Some of these results are doubtful; see the notes after them."], "notes_on_the_results": {"doubts": ["Ru(cymene)(chd)* has a ring that lies on the surface, and holds its Ru by only one carbon, so it's well on the way to splitting.", "In rev-vdW-DF2 1 of 9 starts of Ru(cymene)(chd)* didn't stay as they were. The lowest of those became Ru(chd)* + cymene*, 0.35 eV above the given state, which may be short-lived.", "On PET-MAD 12 of 56 starts of Ru(cymene)(chd)* broke up, so it may split where it reaches the slab, as most of those starts put it in a ready hole in the layer. Its state is only the lowest that stayed whole.", "Ru(cymene)(chd)* on the clean face has a ring that lies on the slab, and holds its Ru by only one carbon, so it's well on the way to splitting."]}, "run_times": ["a search for a fragment's layers with the learned potential PET-MAD (140 atoms): 4,876 s on 16 vCPUs (AMD EPYC).", "anneals by molecular dynamics, and relaxations with a learned potential, and not DFT (110 atoms): 48 s on one shared H100.", "relaxations with a learned potential, and not DFT (110 atoms): 1 s on one shared H100.", "rev-vdW-DF2 relaxation of a slab in our DFT code, 5 runs (110 atoms): 112 to 188 s each on 16 vCPUs (AMD EPYC).", "rev-vdW-DF2 single point on a slab in our DFT code, with a search for lower electronic states, 4 runs (110 to 149 atoms): 81 to 1,042 s each on 16 vCPUs (AMD EPYC).", "a search for a fragment's poses with the learned potential PET-MAD (139 atoms): 2,611 s on 16 vCPUs (AMD EPYC).", "a search for a step's saddles with the learned potential PET-MAD, 4 runs (139 to 149 atoms): 2,346 to 3,305 s each on 16 vCPUs (AMD EPYC).", "a search for a fragment's poses among spectators with the learned potential PET-MAD (149 atoms): 2,792 s on 16 vCPUs (AMD EPYC).", "rev-vdW-DF2 search for a saddle and its ends in our DFT code, with the learned potential PET-MAD choosing the steps, 4 runs (149 atoms): 1,693 to 4,261 s each on 16 vCPUs (AMD EPYC, Intel Xeon).", "r²SCAN+rVV10 single point on a slab in our DFT code, with a search for lower electronic states, 2 runs (110 to 149 atoms): 335 to 433 s each on 16 vCPUs (AMD EPYC, Intel Xeon).", "optB88-vdW single point on a slab in our DFT code, with a search for lower electronic states, 2 runs (110 to 149 atoms): 94 to 96 s each on 16 vCPUs (AMD EPYC).", "RPBE single point on a slab in our DFT code, with a search for lower electronic states, 2 runs (110 to 149 atoms): 61 to 111 s each on 16 vCPUs (AMD EPYC, Intel Xeon).", "rev-vdW-DF2 relaxation of a held top in our DFT code, with the learned potential PET-MAD choosing the steps (149 atoms): 225 s on 16 vCPUs (AMD EPYC).", "rev-vdW-DF2 force constants of an adsorbate by finite differences in our DFT code, 7 runs (149 atoms): 1,192 to 2,854 s each on 16 vCPUs (AMD EPYC)."]}